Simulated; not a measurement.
{"subject": "Segregation of S in place of Al to the Σ3 (112)[1-10] symmetric tilt boundary of RhAl (CsCl type)", "series": ["Guests in place of Al at the Σ3 (112)[1-10] symmetric tilt boundary of RhAl (CsCl type), in which the guest changes", "S in place of Al at the grain boundaries of RhAl (CsCl type), in which the boundary changes"], "method": "Plane-wave PAW r²SCAN, at a cutoff of 450 eV, with no spin–orbit coupling, zero-point energy or entropy. The periodic cell has 192 sites and one guest for every 0.87 nm² of the boundary, 9.9 Å from its images. Its size is fixed, and its second boundary, whose atoms are held, is 14.8 Å away. The learned potential PET-MAD proposed forms at the boundary from 30 starts. r²SCAN relaxed 3 of those forms, mostly the likeliest to be lowest. The perfect crystal, in a cell of 128 sites, was searched likewise. Throughout, the perfect crystal included, the guest replaces one Al atom. It may prefer another sort of site, which isn't compared here. A guest beside a vacancy wasn't tried, and a large one may lie lower there. Relaxations ran to 0.015 eV/Å, looser than the program's default, on 4 k-points with a Gaussian smearing of 0.25 eV. Each energy is a single point on 22 k-points, at a smearing of 0.15 eV, with a search for lower electronic states, extrapolated to no smearing. In those the program solves a few k-points and interpolates to the rest, which isn't its default, and the search's trials take a coarser mesh. The other cells' meshes are about as dense. The other methods are such single points on r²SCAN's lowest structures, scaled to their own volume of RhAl: PBEsol (360 eV, lengths × 0.9977) and RPBE (360 eV, lengths × 1.0142). Neighbours are an element's atoms up to 1.25 times as far as its nearest. A segregation energy is a form's energy less that of the guest's lowest form in the perfect crystal, so a negative one means that the boundary binds it. Whether the guest would dissolve or precipitate isn't tested.", "known_errors": "In our tests on 6 cases in conducting compounds, twice the area moved the lowest segregation energy by 0.03 eV on average (3% of the mean size, and at most 0.05 eV), and the change in the work of separation by 0.02 eV on average (2% of the mean size, and at most 0.03 eV). Harder searches on other potentials found a form over 0.05 eV lower, in the bulk or at the boundary, in 1 of 20 random cases, and on the faces in 1 of 20. The wider cells were of NiAl, RuAl and TiN, the searches were in those, ZrN and TaN, and neither had a silicide or an antisite.", "lab_check": "Too few measurements could be compared to pass or fail our segregation energies in conducting compounds. Against the only one, a loosely measured free energy in NiAl, r²SCAN bound the guest too strongly, by 438% of the measured size.", "clean_boundary": {"method": "r²SCAN", "crystal": "CsCl type", "sigma": 3, "disorientation_deg": 60.0, "energy_J_m2": 0.646, "excess_volume_A": 0.18, "work_of_separation_J_m2": 3.93, "roomiest_hole_radius_A": 1.9, "roomiest_hole_radius_in_the_bulk_A": 1.67, "repeat_in_coincidence_cells": 1, "found_by": "A search of 1,212 trials on interatomic potentials, ranked by the learned PET-MAD, varied the grains' slide, the boundary's number of atoms and its repeat, at the crystal's composition. r²SCAN relaxed the lowest candidates, and this is the lowest of those that ended soundly, or the simplest that ties with it."}, "in_the_perfect_crystal": [{"form": "in place of Al", "r²SCAN": {"site_without_the_guest": {"neighbours": "8 Rh at a mean 2.58 Å and 6 Al at a mean 2.98 Å", "Voronoi_volume_A3": 13.2}, "guest_off_that_site_A": 0.36, "guest_to_neighbours_A": {"Rh": [2.39, 2.39, 2.4, 2.4, 2.85, 2.85, 2.86, 2.86], "Al": [2.68, 3.02, 3.02, 3.03, 3.03, 3.3]}, "guest_Voronoi_volume_A3": 13.4, "largest_move_of_the_host_A": 0.06, "guest_Bader_charge_e": -0.53}}], "at_the_boundary": [{"form": "in place of Al, 1.3 Å from the plane", "such_places_per_nm2": 9.2, "r²SCAN": {"site_without_the_guest": {"neighbours": "7 Rh at a mean 2.59 Å and 6 Al at a mean 2.93 Å", "Voronoi_volume_A3": 13.7}, "guest_off_that_site_A": 0.5, "guest_to_neighbours_A": {"Rh": [2.31, 2.36, 2.4, 2.63], "Al": [2.49, 2.64, 2.97]}, "guest_Voronoi_volume_A3": 14.0, "largest_move_of_the_host_A": 0.2, "guest_Bader_charge_e": -0.76, "segregation_energy_eV": -1.37}}, {"form": "in place of Al, on the plane (the roomiest site)", "such_places_per_nm2": 4.6, "r²SCAN": {"site_without_the_guest": {"neighbours": "8 Rh at a mean 2.64 Å and 6 Al at a mean 3.03 Å", "Voronoi_volume_A3": 14.2}, "guest_off_that_site_A": 0.31, "guest_to_neighbours_A": {"Rh": [2.37, 2.46, 2.49, 2.56, 2.7, 2.74, 2.92], "Al": [2.82, 3.1, 3.11, 3.13, 3.25, 3.27]}, "guest_Voronoi_volume_A3": 14.4, "largest_move_of_the_host_A": 0.09, "guest_Bader_charge_e": -0.49, "segregation_energy_eV": -0.93}}, {"form": "in place of Al, 2.5 Å from the plane (the tightest site)", "such_places_per_nm2": 9.2, "r²SCAN": {"site_without_the_guest": {"neighbours": "8 Rh at a mean 2.59 Å and 6 Al at a mean 2.98 Å", "Voronoi_volume_A3": 13.3}, "guest_off_that_site_A": 0.55, "guest_to_neighbours_A": {"Rh": [2.27, 2.33, 2.33, 2.52, 2.74], "Al": [2.7, 2.81, 2.81, 3.32, 3.33]}, "guest_Voronoi_volume_A3": 13.5, "largest_move_of_the_host_A": 0.22, "guest_Bader_charge_e": -0.59, "segregation_energy_eV": -0.61}}], "lowest_form": {"segregation_energy_eV": {"r²SCAN": -1.37, "PBEsol": -1.15, "RPBE": -1.1}, "agreement": "The methods agree on the sign. In r²SCAN, PBEsol and RPBE the boundary binds the guest. They span 0.27 eV, or 20% of the largest."}, "cohesion": {"method": "The cell is parted at the weakest cut that was found for the clean boundary (others may be as weak) by 13 Å of vacuum, with a dipole correction, and relaxed. The change in the work of separation is the guest's energy on the faces less that in its lowest form at the boundary (Rice and Wang's measure), so a positive one strengthens it and a negative one embrittles it. This is ideal brittle parting, with no plasticity, and it matters only as far as the guest gathers there. r²SCAN relaxed 4 of the potential's forms on the faces.", "lab_check": "Too few measurements could be compared to pass or fail our changes to cohesion in conducting compounds. r²SCAN had the right sign for 0 of 2 guests that mechanical tests find to strengthen NiAl's boundaries, or for 2 of 2 with the guest left where the cut finds it. No other compound was checked.", "with_the_guest_in_its_lowest_form_on_or_just_under_either_face": {"form": "1.0 Å beyond the outermost plane of a face that ends in Al and Rh, with one Al site left empty 3.1 Å away", "r²SCAN": {"site_without_the_guest": {"neighbours": "5 Rh at a mean 2.55 Å and 3 Al at a mean 2.92 Å"}, "guest_off_that_site_A": 3.12, "guest_to_neighbours_A": {"Rh": [2.32, 2.38, 2.46], "Al": [2.49]}, "largest_move_of_the_host_A": 0.14, "guest_Bader_charge_e": -0.7, "change_in_work_function_eV": 0.25, "segregation_energy_eV": -3.99}, "change_in_work_of_separation_eV_per_guest": {"r²SCAN": -2.62, "PBEsol": -2.26, "RPBE": -2.42}, "at_this_coverage": {"r²SCAN": {"J_m2": -0.48, "percent_of_the_clean_work": -12.3}}, "agreement": "The methods agree on the sign. In r²SCAN, PBEsol and RPBE it lowers the work of separation of the boundary. They span 0.36 eV, or 14% of the largest."}, "with_the_guest_left_where_that_cut_finds_it": {"form": "in place of Al, in the outermost plane of a face that ends in Al and Rh", "r²SCAN": {"site_without_the_guest": {"neighbours": "5 Rh at a mean 2.55 Å and 3 Al at a mean 2.92 Å"}, "guest_to_neighbours_A": {"Rh": [2.44, 2.47, 2.47, 2.59, 2.78], "Al": [3.02, 3.06, 3.06]}, "largest_move_of_the_host_A": 0.09, "guest_Bader_charge_e": -0.57, "change_in_work_function_eV": 0.12, "segregation_energy_eV": -3.92}, "change_in_work_of_separation_eV_per_guest": {"r²SCAN": -2.55, "PBEsol": -2.29, "RPBE": -2.27}, "at_this_coverage": {"r²SCAN": {"J_m2": -0.47, "percent_of_the_clean_work": -12.0}}, "agreement": "The methods agree on the sign. In r²SCAN, PBEsol and RPBE it lowers the work of this parting, which isn't the easiest. They span 0.28 eV, or 11% of the largest."}}, "structure": {"about": "The lowest form at the boundary, relaxed in r²SCAN, in Å, from the guest outwards. The boundary is normal to z.", "cell": [[8.425, 5.159, 0.0], [-8.425, 5.159, 0.0], [0.0, 0.0, 29.547]], "atoms": "S 0.00 0.00 0.00; Rh -0.45 -2.26 -0.25; Rh 1.90 -0.63 1.26; Rh 1.67 1.14 -1.28; Al -0.41 0.30 2.44; Rh -0.40 -0.53 -2.54; Al 1.77 -1.46 -1.32; Al 1.76 2.05 1.23; Rh -0.39 2.94 -0.19; Rh -2.66 -0.61 1.23; Rh -2.54 1.18 -1.34; Al -2.55 -1.39 -1.30; Al -0.42 2.05 -2.53; Al -2.50 2.00 1.17; Rh -0.37 -2.27 2.55; Al 1.73 -3.18 1.19; Rh -0.38 2.87 2.54; Al 3.86 0.29 -0.15; Al -0.39 -3.13 -2.57; Al 1.71 0.32 -3.74; Al -2.49 -3.16 1.19; Rh 1.71 1.15 3.70; Al 1.73 -1.41 3.69; Al 1.71 3.75 -1.29; Rh 3.82 -2.28 -0.18; Al -2.50 0.32 -3.75; Rh 1.71 -4.01 -1.33; Rh -2.48 1.15 3.69; Al -4.62 0.29 -0.15; Al 3.86 0.30 2.55; Rh 3.82 -0.55 -2.59; Al -2.49 -1.41 3.67; Rh 1.72 -2.27 -3.77; Al -0.39 -4.88 -0.15; Rh -0.39 -0.54 4.94; Al 3.81 2.02 -2.53; Rh 1.71 2.89 -3.77; Rh -2.50 -2.26 -3.76; Rh -0.39 1.18 -4.97; Rh -4.62 -2.29 -0.19; Rh 3.85 -2.27 2.57; Al -0.39 -1.39 -4.96; Al -4.62 0.29 2.54; Rh -0.39 4.62 -2.61; Al -0.39 2.03 4.91; Rh -4.62 -0.56 -2.60; Rh -2.50 2.91 -3.79; Al -0.38 -4.88 2.52; Al 1.71 3.75 3.68; Al -4.59 2.02 -2.54; Rh 1.72 -4.01 3.71; Rh -4.61 -2.29 2.58; Al -0.38 -3.12 4.91; Rh 5.93 -0.57 1.20; Rh 5.93 1.15 -1.33; Al 5.93 -1.41 -1.30; Al -0.39 3.76 -4.99; Rh 3.83 -0.54 4.98; Al 1.72 0.32 6.13; Rh 3.81 1.19 -4.98; Rh -0.39 -3.97 -5.00; Al 3.82 -1.40 -4.99; Rh 1.71 -0.53 -6.19; Al 3.82 2.03 4.92; Al -2.49 0.32 6.13; Rh -2.50 -0.53 -6.20; Al 1.71 2.04 -6.20; Rh 1.72 -2.26 6.15; Rh -0.39 4.62 4.96; Rh -4.60 -0.54 4.97; Rh -6.70 -0.57 1.19; Rh -4.61 1.18 -4.99; Al -4.61 -1.40 -4.99; Al -2.50 2.04 -6.20; Rh -2.49 -2.26 6.14; Rh 1.72 2.90 6.15; Al 5.92 0.32 -3.76; Al -4.59 2.03 4.92; Rh 5.94 1.16 3.70; Al 5.94 -1.41 3.67; Al 1.71 -3.11 -6.20; Rh -2.49 2.90 6.14; Al -2.50 -3.11 -6.20; Al -0.40 0.33 -7.40; Rh -0.39 1.19 7.36; Al -0.39 -1.39 7.35; Al -6.71 0.32 -3.77; Rh -0.40 -2.25 -7.40; Rh -0.40 2.90 -7.41; Al -0.39 3.76 7.36; Al 3.81 0.33 -7.41; Rh -0.39 -3.97 7.36; Rh 3.82 1.19 7.37; Al 3.83 -1.40 7.37; Al 5.93 0.32 6.14; Rh 5.92 -0.53 -6.21; Rh 3.82 -2.25 -7.41; Al -4.61 0.33 -7.41; Rh 1.72 -0.53 8.57; Rh -4.60 1.19 7.37; Al -4.60 -1.40 7.36; Al -0.40 -4.82 -7.42; Rh 1.71 1.20 -8.63; Al 1.71 -1.39 -8.64; Rh -2.49 -0.53 8.57; Al 1.72 2.05 8.58; Rh -4.61 -2.25 -7.41; Rh -2.50 1.20 -8.63; Al -6.70 0.32 6.13; Al -2.50 -1.39 -8.64; Rh -6.71 -0.53 -6.20; Al -2.49 2.05 8.57; Al 1.72 -3.11 8.58; Al -2.49 -3.11 8.57; Al 1.71 3.77 -8.64; Rh 1.71 -3.96 -8.63; Al -0.39 0.33 9.78; Rh -0.40 -0.52 -9.81; Rh -0.39 -2.25 9.78; Al -0.40 2.06 -9.86; Rh -0.39 2.91 9.78; Al -0.40 -3.10 -9.86; Rh 5.93 -0.53 8.58; Al 3.82 0.33 9.79; Rh 5.92 1.20 -8.63; Rh 3.82 -0.52 -9.81; Al 5.92 -1.39 -8.64; Rh 3.82 -2.25 9.79; Al 3.82 2.06 -9.86; Al -4.60 0.33 9.79; Rh -4.61 -0.52 -9.81; Rh -0.40 4.64 -9.81; Rh -6.71 -0.53 8.58; Al -0.39 -4.82 9.79; Rh -4.60 -2.25 9.79; Al -4.61 2.06 -9.86; Rh 1.71 1.20 11.01; Al 1.71 -1.39 11.02; Al 1.71 0.35 -11.10; Rh -2.50 1.20 11.01; Al -2.50 -1.39 11.02; Al -2.50 0.35 -11.10; Rh 1.71 -2.22 -11.08; Rh -2.50 -2.22 -11.07; Rh 1.71 2.94 -11.07; Rh -2.50 2.94 -11.08; Al 1.71 3.77 11.02; Rh 1.72 -3.96 11.01; Rh -0.39 -0.52 12.18; Rh -0.39 1.21 -12.21; Al -0.39 -1.35 -12.25; Al -0.39 2.06 12.23; Rh 5.93 1.20 11.01; Al 5.93 -1.39 11.02; Al 5.92 0.35 -11.10; Al -0.39 -3.10 12.23; Rh 3.82 -0.52 12.19; Al -0.40 3.81 -12.25; Rh -0.40 -3.94 -12.21; Rh 3.82 1.21 -12.21; Al 3.82 -1.35 -12.25; Al -6.71 0.35 -11.10; Al 3.82 2.06 12.23; Rh -4.60 -0.52 12.19; Rh -0.39 4.64 12.19; Rh -4.61 1.21 -12.21; Al -4.61 -1.35 -12.25; Al -4.60 2.06 12.23; Al 1.71 0.35 13.48; Rh 1.71 -0.48 -13.59; Al -2.50 0.35 13.48; Rh 1.71 -2.22 13.45; Rh -2.50 -0.48 -13.59; Al 1.71 2.09 -13.59; Rh -2.50 -2.22 13.45; Rh 1.71 2.94 13.45; Al -2.50 2.09 -13.59; Rh -2.50 2.94 13.45; Al 1.71 -3.07 -13.59; Al -2.50 -3.07 -13.59; Rh -0.39 1.21 14.59; Al -0.39 -1.35 14.62; Al 5.92 0.35 13.48; Rh 5.92 -0.48 -13.59; Al -6.71 0.35 13.48; Al -0.40 3.81 14.62; Rh -0.40 -3.94 14.59; Rh 3.82 1.21 14.59; Rh -6.71 -0.48 -13.59; Al 3.82 -1.35 14.62; Rh -4.61 1.21 14.59; Al -4.61 -1.35 14.62"}, "run_times": ["relaxations with the learned potential PET-MAD, which propose the guest's sites, 3 runs (128 to 192 atoms): 55 to 264 s each on 16 vCPUs (AMD EPYC, Intel Xeon).", "r²SCAN relaxation, 7 runs (128 to 192 atoms): 104 to 786 s each on 8 vCPUs (AMD EPYC, Intel Xeon).", "r²SCAN single point, with a search for lower electronic states, in the DFT code, 2 runs (128 to 192 atoms): 32 to 68 s each on one H100.", "r²SCAN single point, with a search for lower electronic states, in the DFT code, 4 runs (128 to 192 atoms): 241 to 1,090 s each on 16 vCPUs (AMD EPYC).", "PBEsol stresses of the perfect crystal, for its lattice, in the DFT code (2 atoms): 10 s on 16 vCPUs (AMD EPYC).", "PBEsol single point, with a search for lower electronic states, in the DFT code, 2 runs (128 to 192 atoms): 90 to 487 s each on 16 vCPUs (AMD EPYC).", "PBEsol single point, with a search for lower electronic states, in the DFT code, 4 runs (128 to 192 atoms): 21 to 28 s each on one H100.", "RPBE stresses of the perfect crystal, for its lattice, in the DFT code (2 atoms): 8 s on 16 vCPUs (AMD EPYC).", "RPBE single point, with a search for lower electronic states, in the DFT code, 2 runs (128 to 192 atoms): 100 to 1,210 s each on 16 vCPUs (AMD EPYC, Intel Xeon).", "RPBE single point, with a search for lower electronic states, in the DFT code, 3 runs (128 to 192 atoms): 17 to 30 s each on one H200.", "r²SCAN single point, with a search for lower electronic states, in the DFT code, 3 runs (192 atoms): 46 to 72 s each on one H200.", "r²SCAN relaxation, 5 runs (192 atoms): 14 to 17 s each on one H100.", "r²SCAN relaxation, 3 runs (192 atoms): 306 to 634 s each on 16 vCPUs (AMD EPYC).", "RPBE single point, with a search for lower electronic states, in the DFT code, 2 runs (192 atoms): 36 to 38 s each on one H100.", "PBEsol single point, with a search for lower electronic states, in the DFT code (192 atoms): 35 s on one H200."]}